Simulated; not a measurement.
{"formula": "AgI", "space_group": "F-43m", "property": "the electronic and static permittivities, Born charges and optical vibrations at Γ", "method": {"name": "the dielectric response, starting from the crystal as relaxed in LDA", "program": "our DFT code", "run_in": "LDA", "as_run": ["Our DFT code calculated the response to a field and the vibrations at Γ by perturbation theory in LDA, for the relaxed crystal. The k-mesh may be coarse for the vibrations. It wasn't refined further, since a small error in their forces would change the static permittivity by under 4%."], "by_quantity": ["birefringence: LDA, of the electrons alone, at long wavelengths; in size", "refractive index: LDA, of the electrons alone, at long wavelengths"], "in_general": "Perturbation theory gives the electronic permittivity and, except in most magnets, the Born charges. Where it can't take the ground state's functional, another stands in. Harmonic vibrations give the ions' part. Against measurements, r²SCAN's electronic permittivity was typically 5% off (HSE06's 2%), at worst 31% high or 66% low, and the top frequency 3%. Across 120 crystals, r²SCAN's static permittivity was typically 4% off below 20, and 21% above. Our DFT code gives the electrons' response and force constants. A repeat uses VASP. Our own scripts take slopes where runs give only forces or Berry phases, impose symmetry and sum rules, find the modes, and apply Gonze and Lee's formulas.", "caveats": ["In our tests r²SCAN's ε∞ was 7% above measurement in GaAs, but 29% in Cu₂O, whose band edge has d states."]}, "notes": ["Our DFT code calculated the response to a field and the vibrations at Γ by perturbation theory in LDA, for the relaxed crystal. The k-mesh may be coarse for the vibrations. It wasn't refined further, since a small error in their forces would change the static permittivity by under 4%."], "caution": "Some of these results are doubtful; see the notes after them.", "values": {"electronic_permittivity": 5.93, "static_permittivity": 7.3, "refractive_index": 2.434, "birefringence": 0, "lowest_optical_vibration_at_Γ_in_cm⁻¹": 117, "highest_vibration_at_Γ_without_the_longitudinal_shift_in_cm⁻¹": 117, "highest_vibration_at_Γ_with_the_longitudinal_shift_in_cm⁻¹": 130}, "structure": {"cell": {"a": 6.351}, "sites": [["Ag", "4a", 0, 0, 0], ["I", "4c", 0.25, 0.25, 0.25]], "relaxed_in": "LDA", "starting_structure": "a measured one from the Crystallography Open Database"}, "notes_on_the_results": {"notes": ["Electronic permittivity ε∞, with the ions held: 5.93. Well below the gap and above the vibrations, the mean gives a refractive index of 2.434. In LDA, whose gaps are usually too narrow, the least direct gap is only 1.06 eV, so the index and the figures that follow from it may be too large. In our tests r²SCAN's ε∞ was 7% above measurement in GaAs, but 29% in Cu₂O, whose band edge has d states.", "Born charges in e, as means over directions: Ag +1.18, I −1.18.", "Static permittivity, with the ions free and the cell held: 7.27. The ions' part comes from the vibration at 117 cm⁻¹, whose kinetic energy is 54% Ag and 46% I.", "Optical vibrations at Γ, without the longitudinal shift, in cm⁻¹: 117* (×3). Those marked * are infrared-active. With the field that a long polar wave brings, the highest frequency in any direction is 130 cm⁻¹."], "on_the_method": {"caveats": ["In LDA, whose gaps are usually too narrow, the least direct gap is only 1.06 eV, so the index and the figures that follow from it may be too large."]}}, "run_times": {"this_calculation": ["Our DFT code, LDA DFPT Γ-point phonons, permittivity and Born charges with their ground state (2 atoms, 7×7×7 k-mesh, 10×10×10 non-uniform k-mesh for the field's response in a reduced basis): 31 s on 4 vCPUs (Intel Xeon)."]}}